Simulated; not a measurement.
{"formula": "ThSnN", "space_group": "P4/nmm", "property": "band gap", "method": {"name": "HSE06, without phonons or spin–orbit coupling, but for the values that name the coupling", "program": "dft", "known_error": "In our tests HSE06 closed several narrow gaps, of up to 0.3 eV, and an optical one of 0.75 eV. A zero can also be false where the real crystal has a lower symmetry."}, "notes": ["The calculation keeps the crystal's symmetry, so it could miss a gap that needs orbitals or charges to order, or atoms to pair."], "values": {"band_gap_eV": 0.0, "band_gap_with_spin_orbit_eV": 0.0}, "structure": {"origin_choice": 2, "cell": {"a": 4.105, "c": 8.272}, "sites": [["Th", "2c", 0.25, 0.25, 0.1367], ["Sn", "2c", 0.25, 0.25, 0.5693], ["N", "2a", 0.75, 0.25, 0]], "relaxed_in": "r²SCAN", "starting_structure": "a calculated one from the Alexandria database"}, "ground_state": {"method": "r²SCAN", "program": "dft", "energy_above_hull_meV_per_atom": 0, "band_gap_eV": 0.0, "band_gap_with_spin_orbit_eV": 0.0, "magnetic_order": "none"}, "notes_on_the_results": {"notes": ["When HSE06 is made self-consistent with spin–orbit coupling, there is still no gap."]}, "run_times": {"this_property": ["HSE06 single point with band energies (6 atoms, 128 k-points, bands at 5 k-points): 17 s on 16 vCPUs (Intel Xeon Platinum 8488C).", "r²SCAN+SOC single point with band energies (6 atoms, 192 k-points, with a search for the band edges over many further k-points): 20 s on 16 vCPUs (Intel Xeon).", "HSE06+SOC single point with band energies (6 atoms, 128 k-points, bands at 1 k-point): 2.6 min on 16 vCPUs (Intel Xeon).", "Together these used 52 vCPU-minutes."]}}